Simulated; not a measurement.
{"formula": "K2MgCl4", "space_group": "I4/mmm", "property": "dielectric response", "method": {"name": "r²SCAN perturbation theory for the field, and r²SCAN+rVV10 finite displacements for the vibrations, at 0 K", "program": "our DFT code", "known_error": "In our tests against measurements, in r²SCAN, electronic permittivities of main-group and closed-shell compounds were typically 4% too high (65 crystals), and static ones under 20 were 4% off (85, mostly measured at room temperature)."}, "notes": ["The indices and the reflectance, at normal incidence, hold well below the gap and above the vibrations, and the polarisability is by Clausius and Mossotti's relation. A single permittivity is a mean over directions, and the single index and the reflectance follow from the mean electronic permittivity. The principal indices are listed lowest first, and the birefringence is their spread.", "Tensors have x along a and y in the plane of a and b, and a Born tensor is that of the atom at its site's listed position, with a row for each direction of the field. An element's sites are numbered in the structure's order.", "The listed frequencies are harmonic, at Γ and transverse, with each degenerate set given once. Stability away from Γ wasn't calculated.", "The remaining notes are on the crystal's structure and ground state.", "The gap of a halide in r²SCAN+rVV10 is typically 25 to 35% too narrow, by our tests."], "caution": "The crystal's structure or ground state is in some doubt; see the notes after the results.", "structure": {"cell": {"a": 4.896, "c": 15.502}, "sites": [["K", "4e", 0, 0, 0.3583], ["Mg", "2a", 0, 0, 0], ["Cl", "4c", 0, 0.5, 0], ["Cl", "4e", 0, 0, 0.1612]], "relaxed_in": "r²SCAN+rVV10", "starting_structure": "a calculated one from the Materials Project"}, "values": {"static_permittivity": 8.12, "electronic_permittivity": 2.47, "ionic_permittivity": 5.65, "refractive_index": 1.57, "principal_refractive_indices": [1.567, 1.575, 1.575], "birefringence": 0.008, "reflectance_below_the_gap": 0.05, "electronic_polarisability_Å3_per_formula_unit": 14.6, "static_permittivity_tensor": [[9.6, 0, 0], [0, 9.6, 0], [0, 0, 5.17]], "electronic_permittivity_tensor": [[2.48, 0, 0], [0, 2.48, 0], [0, 0, 2.46]], "born_charges_e": [{"site": "K", "mean": 1.19, "tensor": [[1.17, 0, 0], [0, 1.17, 0], [0, 0, 1.22]]}, {"site": "Mg", "mean": 2.15, "tensor": [[2.24, 0, 0], [0, 2.24, 0], [0, 0, 1.97]]}, {"site": "Cl1", "mean": -1.12, "tensor": [[-0.91, 0, 0], [0, -1.72, 0], [0, 0, -0.75]]}, {"site": "Cl2", "mean": -1.14, "tensor": [[-0.98, 0, 0], [0, -0.98, 0], [0, 0, -1.45]]}], "infrared_active_frequencies_cm-1": [69, 111, 137, 163, 176, 261, 326], "permittivity_that_each_adds": [3.48, 0.2, 0.55, 0.69, 0.01, 0.34, 0.37], "other_optical_frequencies_cm-1": [72, 98, 115, 144, 213], "highest_polar_longitudinal_frequency_cm-1": 369}, "ground_state": {"method": "r²SCAN+rVV10", "program": "our DFT code", "energy_above_hull_meV_per_atom": 14, "magnetic_order": "none"}, "notes_on_the_results": {"notes": ["Of the 5.65 that the ions add to the mean permittivity, 3.48 comes from the vibration at 69 cm⁻¹ (kinetic energy 52% K and 47% Cl), 0.69 from that at 163 cm⁻¹ (59% Cl and 41% Mg) and 0.55 from that at 137 cm⁻¹ (62% K and 37% Cl). The polar vibrations' mean frequency, weighted by what each adds and taken over inverse squares, is 84 cm⁻¹.", "The lowest optical vibration's kinetic energy is 52% K and 47% Cl, and the highest one's 57% Cl and 43% Mg.", "The structure's symmetry forbids piezoelectricity.", "The remaining notes are on the crystal's structure and ground state.", "Only estimates put some other structures of this formula higher, so one may still be lower. They rest partly on a stored DFT result in ABINIT's r²SCAN, shifted by a fit to the scale of our DFT code's r²SCAN+rVV10, and partly on a structure that a learned potential relaxed, and DFT didn't."]}, "run_times": {"this_property": ["Our DFT code, r²SCAN+rVV10 finite-difference Γ-point phonons with their ground state (7 atoms, 75 k-points): 26 s on 16 vCPUs (Intel Xeon).", "Our DFT code, r²SCAN DFPT permittivity and Born charges with their ground state (7 atoms, 75 k-points, further k-points of its own for the field's response): 11 s on 4 vCPUs (AMD EPYC 9R45).", "Together these used 7.7 vCPU-minutes."]}}